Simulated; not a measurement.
{"title": "Ru dissolved in ZrN", "series": ["Guests in ZrN, between the sites", "Guests in ZrN, on the N site", "Guests in ZrN, on the Zr site", "Ru in conducting nitrides, between the sites", "Ru in conducting nitrides, on a metal's site", "Ru in conducting nitrides, on a non-metal's site"], "method": "Plane-wave PAW DFT in our DFT code, in a neutral periodic cell of the ideal crystal, of fixed size, at 0 K, with no zero-point energy or spin–orbit coupling. The learned potential PET-OMat-S 1.0 proposed starting structures, and gives none of the values. r²SCAN relaxed them with quicker settings: a 2×2×2 k-mesh, a smearing of 0.2 eV, coarser grids, larger cores for a host's late metals, and plane waves that fade out around 390 eV. r²SCAN's energies are single points at those structures, on a 6×6×6 mesh (interpolated from a coarser one) with that cutoff at 510 eV and a search for lower electronic and magnetic states, and are extrapolated from a smearing of 0.1 eV to none. PBEsol, RPBE and optB86b-vdW gave single points on the coarse mesh, with spin only where r²SCAN has moments and with those structures stretched to each one's own lattice, and take r²SCAN's correction for the mesh.", "definitions": "A solution energy is that of putting one guest atom in the crystal, and is positive where that costs energy. The guest comes from hexagonal close-packed Ru. A removed host atom goes to a reservoir at either of two limits. Each is where the host meets that pure element (hexagonal close-packed Zr; N₂ gas) or, if that comes first, where the other element's vacancies cost nothing. Each method has its own limits, which are named as in r²SCAN. These are outer bounds, which ignore antisites, the host's other compounds and any that the guest would form. A relaxation volume is by how much the defect would swell a free crystal, from the cell's pressure. The strain energy is roughly what that swelling would take off the solution energy, and hasn't been taken off. A route's highest saddle includes the making of any vacancy, and so is its activation energy in equilibrium, along its easiest direction. Routes and sites that aren't listed aren't compared, and may be lower.", "known_errors": "These solution energies haven't been checked against measurements. Interstitials' barriers in compounds haven't been checked against measurements. In compounds, activation energies were on average 51% off the measured ones, and 9 of 10 were too high. That misses our mark for the values. In tests, a final mesh 1.6 times as dense moved 9 solution energies by 0.03 eV on average (0.9% of their size, and 0.06 eV at most). Cells of twice the size moved 15 solution energies by 0.05 eV on average (1.4% of their size, and 0.19 eV at most). VASP in our DFT code's place moved 9 solution energies by 0.01 eV on average (0.3% of their size, and 0.03 eV at most).", "doubts": ["Some of these results are doubtful; see the notes after them."], "host": {"name": "ZrN", "structure": "rock salt", "space_group": "Fm-3m (225)", "r²SCAN lattice constants, Å": [4.586, 4.586, 4.586], "r²SCAN bulk modulus, GPa": 262, "supercell": "128 sites, at least 12.97 Å from their images", "formation energy, eV per atom": {"r²SCAN": -1.94, "PBEsol": -1.94, "RPBE": -1.54, "optB86b-vdW": -1.95}, "r²SCAN mean Bader charges, e": {"Zr": 1.98, "N": -1.98}, "r²SCAN chemical potentials, in eV from the pure elements'": {"Zr-rich (where N vacancies cost nothing)": {"Zr": -0.4, "N": -3.48}, "N-rich (where Zr vacancies cost nothing)": {"Zr": -2.62, "N": -1.26}}}, "sites": {"on the Zr site": {"solution energy, eV": {"against pure Zr": {"r²SCAN": 4.79, "PBEsol": 5.28, "RPBE": 4.6, "optB86b-vdW": 5.09}, "Zr-rich (where N vacancies cost nothing)": {"r²SCAN": 4.39, "PBEsol": 4.81, "RPBE": 4.15, "optB86b-vdW": 4.69}, "N-rich (where Zr vacancies cost nothing)": {"r²SCAN": 2.17, "PBEsol": 1.83, "RPBE": 2.18, "optB86b-vdW": 1.88}}, "agreement": "r²SCAN, PBEsol, RPBE and optB86b-vdW put its value against pure Zr from 4.60 to 5.28 eV, a spread of 14% of r²SCAN's value.", "in r²SCAN": {"guest's nearest atoms' distances, Å": {"N": [2.08, 2.08, 2.18], "Zr": [2.62, 2.69, 2.69]}, "guest's Bader charge, e": 0.13, "guest's Bader volume, Å³": 15.8, "guest's moment, μB": 0.0, "relaxation volume, Å³": 2.1, "those distances in the perfect crystal, Å": {"N": [2.29, 2.29, 2.29, 2.29, 2.29, 2.29]}, "guest's distance from the site, Å": 0.73, "largest move of a host atom, Å": 0.16, "strain energy of the fixed cell, eV": 0.0, "atoms around the guest (x y z from it, Å)": "N -0.49 -0.36 1.99; N 1.99 -0.36 -0.50; N -0.49 2.07 -0.49; Zr 1.84 -0.34 1.83; Zr -0.44 1.93 1.81; Zr 1.82 1.93 -0.45; N -0.51 -2.77 -0.51; N -2.87 -0.38 -0.50; N -0.49 -0.38 -2.88; Zr -0.44 -2.58 1.77; Zr 1.78 -2.58 -0.45; Zr -2.72 -0.34 1.78; Zr 1.79 -0.34 -2.72; N 1.88 1.98 1.87; Zr -2.71 1.90 -0.46; Zr -0.45 1.90 -2.72"}}, "on the N site": {"solution energy, eV": {"against pure N": {"r²SCAN": 7.06, "PBEsol": 7.36, "RPBE": 6.29, "optB86b-vdW": 7.18}, "Zr-rich (where N vacancies cost nothing)": {"r²SCAN": 3.58, "PBEsol": 3.95, "RPBE": 3.66, "optB86b-vdW": 3.68}, "N-rich (where Zr vacancies cost nothing)": {"r²SCAN": 5.8, "PBEsol": 6.93, "RPBE": 5.63, "optB86b-vdW": 6.49}}, "agreement": "r²SCAN, PBEsol, RPBE and optB86b-vdW put its value against pure N from 6.29 to 7.36 eV, a spread of 15% of r²SCAN's value.", "in r²SCAN": {"guest's nearest atoms' distances, Å": {"Zr": [2.44, 2.44, 2.44, 2.44, 2.44, 2.44]}, "guest's Bader charge, e": -1.88, "guest's Bader volume, Å³": 20.2, "guest's moment, μB": 0.0, "relaxation volume, Å³": 15.4, "those distances in the perfect crystal, Å": {"Zr": [2.29, 2.29, 2.29, 2.29, 2.29, 2.29]}, "guest's distance from the site, Å": 0.0, "largest move of a host atom, Å": 0.15, "strain energy of the fixed cell, eV": 0.13, "atoms around the guest (x y z from it, Å)": "Zr 2.44 0.00 0.00; Zr 0.00 -2.44 0.00; Zr 0.00 0.00 2.44; Zr 0.00 2.44 0.00; Zr 0.00 0.00 -2.44; Zr -2.44 0.00 0.00; N -2.33 0.00 -2.33; N 2.33 2.33 0.00; N 0.00 -2.33 -2.33; N -2.33 -2.33 0.00; N 2.33 0.00 2.33; N 0.00 2.33 2.33; N 2.33 -2.33 0.00; N 2.33 0.00 -2.33; N 0.00 2.33 -2.33; N -2.33 0.00 2.33; N -2.33 2.33 0.00; N 0.00 -2.33 2.33"}}, "added, as an interstitial": {"solution energy, eV": {"r²SCAN": 8.51, "PBEsol": 8.74, "RPBE": 8.22, "optB86b-vdW": 8.61}, "agreement": "r²SCAN, PBEsol, RPBE and optB86b-vdW put it from 8.22 to 8.74 eV, a spread of 6% of r²SCAN's value.", "in r²SCAN": {"form": "The guest lies off the sites, 1.22 Å from the nearest. Empty or shared site: Zr (1.2 Å from the guest). An atom of Zr (2.2 Å from the guest) lies off the sites, 2.09 Å from an atom of N.", "guest's nearest atoms' distances, Å": {"N": [2.05, 2.06, 2.06], "Zr": [2.18, 2.53, 2.53, 2.54]}, "guest's Bader charge, e": -0.14, "guest's Bader volume, Å³": 14.3, "guest's moment, μB": 0.0, "relaxation volume, Å³": 23.1, "atoms around the guest (x y z from it, Å)": "N -1.80 0.70 0.69; N 0.70 -1.81 0.69; N 0.70 0.69 -1.81; Zr 1.27 1.26 1.25; Zr -1.71 -1.72 0.74; Zr -1.71 0.75 -1.72; Zr 0.75 -1.71 -1.72; N -1.63 -1.64 -1.65; N 0.75 0.75 3.21; N 0.75 3.22 0.74; N 3.23 0.74 0.74; Zr -1.56 0.70 2.96; Zr 0.71 -1.57 2.96; Zr -1.56 2.97 0.70; Zr 0.71 2.97 -1.57; Zr 2.98 -1.57 0.70; Zr 2.98 0.70 -1.58", "strain energy of the fixed cell, eV": 0.28}}}, "compared": {"Zr-rich (where N vacancies cost nothing)": {"lowest of these sites": {"r²SCAN": "N site", "PBEsol": "N site", "RPBE": "N site", "optB86b-vdW": "N site"}, "each route's highest saddle over the guest on its lowest site, or in a pair with a vacancy where that lies lower, eV": {"as an interstitial": {"r²SCAN": 5.09, "PBEsol": 5.08, "RPBE": 4.73, "optB86b-vdW": 5.15}, "by Zr vacancies": {"r²SCAN": 5.57, "PBEsol": 6.45, "RPBE": 4.79, "optB86b-vdW": 6.4}, "by N vacancies": {"r²SCAN": 3.12, "PBEsol": 3.08, "RPBE": 2.83, "optB86b-vdW": 3.11}}, "such a pair's depth under the lowest site, with its vacancy paid for and with no clusters, eV": {"on N sites": {"r²SCAN": 0.02, "PBEsol": 0.03, "RPBE": 0.01, "optB86b-vdW": 0.02}}, "lowest of these routes": {"r²SCAN": "by N vacancies", "PBEsol": "by N vacancies", "RPBE": "by N vacancies", "optB86b-vdW": "by N vacancies"}}, "N-rich (where Zr vacancies cost nothing)": {"lowest of these sites": {"r²SCAN": "Zr site", "PBEsol": "Zr site", "RPBE": "Zr site", "optB86b-vdW": "Zr site"}, "each route's highest saddle over the guest on its lowest site, or in a pair with a vacancy where that lies lower, eV": {"as an interstitial": {"r²SCAN": 6.65, "PBEsol": 7.57, "RPBE": 6.27, "optB86b-vdW": 7.25}, "by Zr vacancies": {"r²SCAN": 2.7, "PBEsol": 2.99, "RPBE": 2.38, "optB86b-vdW": 2.87}, "by N vacancies": {"r²SCAN": 9.11, "PBEsol": 11.5, "RPBE": 8.3, "optB86b-vdW": 10.85}}, "such a pair's depth under the lowest site, with its vacancy paid for and with no clusters, eV": {"on Zr sites": {"r²SCAN": 0.17, "PBEsol": 0.39, "RPBE": 0.06, "optB86b-vdW": 0.32}}, "lowest of these routes": {"r²SCAN": "by Zr vacancies", "PBEsol": "by Zr vacancies", "RPBE": "by Zr vacancies", "optB86b-vdW": "by Zr vacancies"}}}, "notes_on_the_results": {"doubts": ["The route by Zr vacancies has doubts, which its own record lists."]}, "run_times": ["r²SCAN relaxation of the perfect supercell, in our DFT code (128 atoms): 57 s on 16 vCPUs (AMD EPYC).", "r²SCAN single points at the full cutoff, on the fine mesh with a search for lower electronic states, and on the coarse mesh, in our DFT code, 6 runs (128 to 129 atoms): 746 to 2,833 s each on 16 vCPUs (AMD EPYC, Intel Xeon).", "single points in PBEsol, RPBE, optB86b-vdW, in our DFT code, 4 runs (128 to 129 atoms): 121 to 671 s each on 8 vCPUs (AMD EPYC, Intel Xeon).", "relaxations of a reference crystal or molecule in each functional, in our DFT code, 8 runs (2 atoms): 6 to 17 s each on 8 vCPUs (AMD EPYC).", "a search for single sites' forms with the learned potential PET-OMat-S 1.0, which only proposes structures, 2 runs (128 atoms): 148 to 207 s each on 4 vCPUs (AMD EPYC).", "r²SCAN relaxations of one site, in our DFT code, 2 runs (128 atoms): 311 to 1,175 s each on 8 vCPUs (AMD EPYC).", "a search for forms and paths with the learned potential PET-OMat-S 1.0, which only proposes structures (129 atoms): 2,895 s on 8 vCPUs (AMD EPYC).", "a stretch of the search for the lowest path, which is many r²SCAN relaxations and elastic bands, in our DFT code, 4 runs (129 atoms): 1,987 to 3,644 s each on 16 vCPUs (AMD EPYC, Intel Xeon).", "single points in HSE06, in our DFT code (129 atoms): 51 s on one H200."]}